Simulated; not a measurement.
{"formula": "Sc2Pt3In", "space_group": "P-3m1", "property": "Bader charges", "method": {"name": "r²SCAN, with Bader's analysis of the density", "program": "our DFT code", "known_error": "In our tests on over 100 crystals, our DFT code's and VASP's mean charges of an element differed by 0.01 e in the median, and by about 0.3 e at most, in perchlorates, where our DFT code's match a calculation with all the electrons."}, "notes": ["Sites are numbered by element in the order of the structure's list, and are given only where an element's atoms differ by 0.05 e or more.", "A Bader charge is not an oxidation state: in a salt it's usually smaller, and in an alloy it also counts how the atoms share the space.", "Our own script averages the atoms' charges, and gives any maximum of the density on a bond between two like atoms of a non-metal or metalloid to those atoms.", "Electrons between the atoms, as in an electride, count as an atom's unless the density has a maximum there.", "The values leave out spin–orbit coupling."], "structure": {"cell": {"a": 4.629, "c": 11.391}, "sites": [["Sc", "1a", 0, 0, 0], ["Sc", "1b", 0, 0, 0.5], ["Sc", "2d", "1/3", "2/3", 0.1724], ["Pt", "2c", 0, 0, 0.2439], ["Pt", "2d", "1/3", "2/3", 0.4229], ["Pt", "2d", "1/3", "2/3", 0.9265], ["In", "2d", "1/3", "2/3", 0.6691]], "relaxed_in": "r²SCAN", "starting_structure": "a calculated one from the Alexandria database"}, "values": {"mean_charges_e": {"Sc": 1.69, "Pt": -1.36, "In": 0.69}, "charges_of_unlike_sites_e": {"Pt1": -1.41, "Pt2": -1.24, "Pt3": -1.43}, "mean_basin_volumes_Å3": {"Sc": 9.9, "Pt": 23.4, "In": 15.8}}, "ground_state": {"method": "r²SCAN", "program": "our DFT code", "energy_above_hull_meV_per_atom": 8, "magnetic_order": "none"}, "notes_on_the_results": {"notes": ["The remaining notes are on the crystal's structure and ground state.", "The crystal lies 8 meV per atom above another structure of this formula, one from our own calculations in space group P-3m1 too but with its atoms arranged differently."]}, "run_times": {"this_property": ["Our DFT code, r²SCAN single point with Bader charges (12 atoms, 540 k-points): 37 s on 4 vCPUs (AMD EPYC)."]}}